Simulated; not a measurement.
{"formula": "La3Se4", "space_group": "I-43d", "property": "relaxed structure and ground state", "method": {"name": "revPBE", "program": "dft", "in_general": "The crystal is relaxed with density functional theory in a plane-wave PAW code, using revPBE, a GGA functional, with spin. DFT starts from a learned potential's guess (PET-MAD or PET-OMat) where that lies near the starting structure, and from the starting structure too where the guess goes far. A few collinear magnetic orders are tried wherever a moment survives, and the relaxation keeps the starting symmetry unless such an order lowers it. All this is at 0 K, for perfectly ordered crystals, without zero-point energy, spin–orbit coupling, a Hubbard U or long-range dispersion forces."}, "values": {"volume_Å3_per_atom": 27.5, "density_g_per_cm3": 6.32, "formation_energy_eV_per_atom": -1.947, "band_gap_eV": 0.0, "magnetic_order": "none"}, "structure": {"cell": {"a": 9.165}, "sites": [["La", "12a", 0.375, 0, 0.25], ["Se", "16c", 0.0746, 0.0746, 0.0746]], "relaxed_in": "revPBE", "starting_structure": "a measured one from the Crystallography Open Database", "before_relaxation": {"space_group": "I-43d", "cell": {"a": 9.06}, "sites": [["La", "12a", 0.375, 0, 0.25], ["Se", "16c", 0.075, 0.075, 0.075]]}}, "measured": ["Measured at an unlisted temperature: a = 9.060 Å (Solid Compound of Transition Elements, Int. Conference Stuttgart 1979, page 114, 1973; COD 1537932). The relaxed volume is 3.5% larger. In the measured cell, the relaxed fractional coordinates put every atom within 0.01 Å of its measured place."], "notes_on_the_results": {"notes": ["Relaxed La₃Se₄: space group I-43d, 14 atoms in the primitive cell, 27.50 Å³ per atom, 6.32 g/cm³", "Neighbours: La has 8 Se (4 at 3.09 and 4 at 3.26 Å). Se has 6 La (3 at 3.09 and 3 at 3.26 Å).", "Formation energy: −1.947 eV per atom, from double hcp La (space group P6_3/mmc) and trigonal Se (space group P3_121).", "Magnetism: no moments. No lower state came from starting with parallel or opposed spins.", "Band gap (revPBE): none, so it is a metal. The density of states at the Fermi level, averaged over about 0.1 eV, is 1.07 per eV per atom."]}, "run_times": {"this_calculation": ["revPBE single point, 9 runs (14 atoms): from 10 s (108 k-points, light settings) to 38 s (5×5×5 k-mesh, spin-polarised, light settings) on 4 vCPUs, summing to 3.2 min.", "revPBE single point, 3 runs (spin-polarised, light settings): from 15 s (14 atoms, 5×5×5 k-mesh) to 1.7 min (28 atoms, 64 k-points) on 16 vCPUs (Intel Xeon), summing to 2.4 min.", "revPBE relaxation (14 atoms, 5×5×5 k-mesh, 5 steps): 26 s on 4 vCPUs (Intel Xeon).", "revPBE single point with band energies (14 atoms, 5×5×5 k-mesh, bands at 39 k-points): 67 s on 4 vCPUs (Intel Xeon).", "Together these used 58 vCPU-minutes."]}}